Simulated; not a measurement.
{"formula": "Cs4RbKSb2", "space_group": "P-6m2", "property": "band gap", "method": {"name": "HSE06, without phonons or spin–orbit coupling, but for the values that name the coupling", "program": "dft", "known_error": "In our tests on 27 semiconductors to which it gave under 1 eV, HSE06 missed the measured gap by 0.2 eV on average."}, "notes": ["The change that spin–orbit coupling makes to the gap is from HSE06 made self-consistent with it."], "structure": {"cell": {"a": 6.277, "c": 11.813}, "sites": [["Cs", "2g", 0, 0, 0.3343], ["Cs", "2h", "1/3", "2/3", 0.1653], ["Rb", "1e", "2/3", "1/3", 0], ["K", "1f", "2/3", "1/3", 0.5], ["Sb", "1a", 0, 0, 0], ["Sb", "1d", "1/3", "2/3", 0.5]], "relaxed_in": "r²SCAN+rVV10", "starting_structure": "a calculated one from the Open Quantum Materials Database"}, "values": {"band_gap_eV": 0.72, "gap_type": "indirect", "valence_top_at": "M", "conduction_bottom_at": "Γ", "least_direct_gap_eV": 0.94, "least_direct_gap_at": "Γ", "band_gap_with_spin_orbit_eV": 0.68, "least_direct_gap_with_spin_orbit_eV": 0.76}, "ground_state": {"method": "r²SCAN+rVV10", "program": "dft", "energy_above_hull_meV_per_atom": 17, "band_gap_eV": 0.45, "band_gap_with_spin_orbit_eV": 0.42, "magnetic_order": "none"}, "run_times": {"this_property": ["HSE06 single point with band energies, 2 runs (8 atoms): 23 s (18 k-points, bands at 1 k-point) and 95 s (75 k-points, bands at 5 k-points) on 16 vCPUs (Intel Xeon).", "HSE06+SOC single point with band energies (8 atoms, 18 k-points, bands at 1 k-point): 46 s on 16 vCPUs (AMD EPYC).", "Together these used 44 vCPU-minutes."]}}